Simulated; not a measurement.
{"formula": "Pu5Os3", "space_group": "I4/mcm", "property": "relaxed structure and formation energy", "method": {"name": "r²SCAN", "program": "dft", "known_error": "On compounds of Pa to Cm in our tests, with or without rVV10, it missed over 50 measured formation enthalpies by 0.07 to 0.08 eV per atom and 147 volumes by 2.2% on average. Its competing phases and elements may have used any of our builds. Put on one zero, their energies agreed within 0.13 meV per atom in nine of ten, but about one magnetic run in fifty ended in another state."}, "notes": ["A learned potential took the relaxation's first steps, and DFT finished it. No distortion of lower symmetry was looked for, except any that an order of spins or orbitals brings, so the crystal may be unstable against one.", "The values with spin–orbit coupling rest on a further run, with no atom moved and the spins started along c. All the others leave it out. With Pa to Cm we haven't tested the coupling's effect on the formation energy against measurement, and it can differ much between functionals and between programs.", "The hull is built from a list of measured and predicted phases of these elements, in the same method. Most of those were relaxed by a learned potential and then loosely by DFT, which in a few left the potential's cell as it was.", "In our tests the cohesive energies of 22 transition metals missed by 0.4 eV per atom on average, and a compound carries its elements' errors in proportion.", "In our tests the cohesive energies of Th to Cm missed by up to 1 eV per atom.", "The density takes Pu's mass number as 244.", "The states at the Fermi level are averaged over about 0.1 eV.", "A label such as Pu1 counts that element's sites, in the structure's order.", "Our list of phases has no other structure of this formula, so none was compared.", "A partly filled 5f shell has several states in r²SCAN, and a calculation can end in one that is up to 0.1 eV per atom above the lowest, with another gap and another ranking of the magnetic orders. In our tests, r²SCAN's volumes for metals with moments on plutonium ran from 6% too small to 10% too large.", "The moments on plutonium are the spins alone, without the orbital moment, which opposes the spin and is usually as large or larger. The real moments on plutonium, and their order, may be quite different, and in many such metals they vanish. With five 5f electrons plutonium's real moment is about 1 μB at most, and with six it is zero, so a larger spin here doesn't mean a larger real moment.", "Plutonium has no stable isotope, so this crystal is radioactive.", "DFT can miss strong correlation in the 5f bands of plutonium, so the real states at the Fermi level may be quite different.", "r²SCAN can give a metal moments that are too large, or that the real one lacks, and can choose the wrong order."], "caution": "Some of these results are doubtful; see the notes after them.", "structure": {"cell": {"a": 10.802, "c": 6.014}, "sites": [["Pu", "4b", 0, 0.5, 0.25], ["Pu", "16k", 0.0876, 0.2143, 0], ["Os", "4a", 0, 0, 0.25], ["Os", "8h", 0.1546, 0.6546, 0]], "relaxed_in": "r²SCAN", "before_relaxation": {"source": "a measured one from the Crystallography Open Database", "space_group": "I4/mcm", "cell": {"a": 10.882, "c": 5.665}, "sites": [["Pu", "4b", 0, 0.5, 0.25], ["Pu", "16k", 0.083, 0.219, 0], ["Os", "4a", 0, 0, 0.25], ["Os", "8h", 0.157, 0.657, 0]]}}, "values": {"formation_energy_eV_per_atom": -0.141, "energy_above_hull_meV_per_atom": 16, "cohesive_energy_eV_per_atom": 5.21, "band_gap_eV": 0.0, "states_at_fermi_level_per_eV_per_atom": 1.59, "unenhanced_sommerfeld_coefficient_mJ_per_K2_per_mol_of_atoms": 3.75, "density_g_per_cm3": 16.95, "volume_Å3_per_atom": 21.93, "magnetic_order": "ferrimagnetic", "kind_of_order_is_decided_in_this_method": true, "net_moment_μB_per_formula_unit": 25.3, "formation_energy_with_spin_orbit_eV_per_atom": -0.179, "band_gap_with_spin_orbit_eV": 0.0, "states_at_fermi_level_with_spin_orbit_per_eV_per_atom": 1.6, "dimensions_of_bonding": 3, "is_polar": false, "nearest_neighbours_Å": {"Pu–Os": 2.8}, "neighbours": {"Pu1": "4 Os at 2.80 Å and 10 Pu (2 at 3.01 and 8 at 3.56 Å)", "Pu2": "6 Os (4 at 2.86 to 2.98 and 2 at 3.40 Å) and 9 Pu (1 at 3.03 and 8 at 3.54 to 3.58 Å)", "Os1": "8 Pu at 2.92 Å and 2 Os at 3.01 Å", "Os2": "10 Pu (6 at 2.80 to 2.98 and 4 at 3.40 Å)"}, "lowest_mixture_of_other_formulas": [{"formula": "Pu7Os3", "space_group": "P6_3mc", "share_of_atoms": 0.795, "formation_energy_eV_per_atom": -0.148, "structure_is_by_analogy": true}, {"formula": "PuOs2", "space_group": "P6_3/mmc", "share_of_atoms": 0.204, "formation_energy_eV_per_atom": -0.195}], "energy_above_that_mixture_meV_per_atom": 16}, "measured": ["Measured at an unlisted temperature: a = 10.882 Å and c = 5.665 Å (Atomnaya Energiya 37, 144, 1974; COD 1523242). The relaxed volume is 4.6% larger. In the measured cell, the relaxed fractional coordinates put every atom within 0.08 Å of its measured place. One Os atom's 2 nearest Os in the measured crystal lie at a mean of 2.83 Å, and in the relaxed one the same atoms lie at a mean of 3.01 Å. Either the calculation or the measurement may be at fault, since published coordinates are often much less sure than the cell.", "Measured: density 17.48 g/cm³ (W5Si3 type, X-ray density).", "Measured: volume 20.96 Å³/atom (diffraction)."], "notes_on_the_results": {"notes": ["Its cell's c ends 6% longer than in the measured structure from which it began, which is beyond the usual error.", "The formation energy is relative to distorted δ-Pu (not its usual form, antiferromagnetic in r²SCAN, unlike the real metal) and hcp Os.", "The relaxed crystal is itself among the listed phases, and the Materials Project or the COD lists a sample in its space group."]}, "run_times": {"relaxation_and_ground_state": ["r²SCAN single point, 16 runs (spin-polarised): from 46 s (16 atoms, 160 k-points, light settings) to 18 min (32 atoms, 96 k-points, light settings) on 16 vCPUs (AMD EPYC), summing to 81 min.", "r²SCAN single point, 2 runs (32 atoms, spin-polarised): 91 min (96 k-points, light settings) and 3.2 h (128 k-points) on 32 vCPUs (Intel Xeon).", "r²SCAN relaxation, with its SCF unconverged, 2 runs (spin-polarised): 13 min (16 atoms, 160 k-points, 7 steps) and 16 min (32 atoms, 63 k-points) on 16 vCPUs (AMD EPYC).", "r²SCAN relaxation, 2 runs (spin-polarised): 7.3 min (32 atoms, 54 k-points, 5 steps) and 54 min (16 atoms, 160 k-points, 12 steps) on 16 vCPUs (AMD EPYC).", "r²SCAN single point, with its SCF unconverged, 2 runs (32 atoms, spin-polarised): 31 min (96 k-points, light settings) and 64 min (128 k-points) on 16 vCPUs (AMD EPYC).", "r²SCAN relaxation, unfinished (32 atoms, 63 k-points, spin-polarised): 5.0 h on 32 vCPUs (AMD EPYC).", "r²SCAN single point with band energies (16 atoms, 256 k-points, bands at 82 k-points, spin-polarised): 3.2 min on 16 vCPUs (AMD EPYC).", "r²SCAN single point with density of states (16 atoms, 81 k-points, 648-point k-mesh for the density of states, spin-polarised): 86 s on 16 vCPUs (AMD EPYC).", "r²SCAN+SOC single point with density of states (16 atoms, 81 k-points, 648-point k-mesh for the density of states): 18 min on 16 vCPUs (AMD EPYC).", "Together these used 387 vCPU-hours."]}}